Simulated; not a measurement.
{"subject": "Diffusion of one Ir adatom on one layer of pseudomorphic Rh on Ir(111)", "series": ["Adatoms on one layer of pseudomorphic Rh on Ir(111), in which the adatom changes", "Ir adatoms on Ir(111), with a pseudomorphic cap beneath them, in which the cap changes"], "substrate": "The cell has Ir₄₈Rh₁₆ and one adatom, in 10.84 × 10.84 Å at 60°, and is 22.1 Å high. It was cut from the fcc crystal (a = 3.834 Å in r²SCAN+rVV10), with close-packed rows along x, and its lowest 32 atoms are held. The added element's arrangement is a chosen model, begun on the sites that continue the metal's own stacking, and wasn't compared with others, such as mixed, clustered or misfitted ones. The clean slab was relaxed in each semilocal method, also from one random shake, which found nothing lower by over 0.02 eV. No other reconstruction was tried, whatever the real face does.", "method": {"r²SCAN+rVV10": "Plane-wave PAW in the DFT code, with a cutoff of 570 eV (the middle of a smooth one), 3 × 3 k-points centred on Γ, Gaussian smearing of 0.15 eV extrapolated to zero, and a dipole correction. Spin is collinear, with a free moment. Each site and saddle is converged to 0.03 eV/Å on DFT's own forces, and each saddle's DFT curvature along its path is negative or nearly zero, unless a doubt says otherwise. Forces had an SCF tolerance of 1e-6 eV an atom, which is looser than the default. Each energy had the default, and the program's search for lower electronic states.", "PBEsol": "Converged in the same way at its own lattice constant (-0.1%), with a cutoff of 420 eV. Its points began at r²SCAN+rVV10's, and it had no search of its own for other sites or paths.", "RPBE": "Converged in the same way at its own lattice constant (+1.4%), with a cutoff of 420 eV. Its points began at r²SCAN+rVV10's, and it had no search of its own for other sites or paths.", "search": "The learned potential PET-MAD-S v1.6.0, corrected to this case's 11 r²SCAN+rVV10 points, proposed the structures. From 6 unlike places it found 2 sites and traced 2 paths between sites, and 4 exchanges with one surface atom, of which DFT followed the lowest if it came within about 0.6 eV of the hops. Every energy here is DFT's, but which sites a saddle joins, and the stability of each point in other directions, rest on that corrected potential. An exchange that DFT didn't follow can still end far below the adatom's lowest site.", "left_out": "The energies have no zero-point or thermal part, and no spin–orbit coupling. The cell is neutral, and the surface has no defects but those named."}, "known_errors": ["No measurement on a strained, capped, alloyed or partly covered metal was compared. Against 87 measured barriers on flat faces, mostly of metals, r²SCAN+rVV10's median error is 26% (0.08 eV), more often too high than too low, which misses our mark of 20%. Between cases that share an adatom or a substrate and differ by over 0.1 eV, it has the right order in 169 of 186 pairs, with a mean error of 47% of the mean difference. The measurements have errors too, and those of different laboratories sometimes differ severalfold. On the 67 that all three have, the median errors are 25% in r²SCAN+rVV10, 26% in PBEsol and 19% in RPBE.", "Against 26 measured adsorption energies of metal atoms, nearly all on metals, r²SCAN+rVV10's median error is 26% (0.53 eV; always guessing the measured median gives 15%), and it binds too strongly in 21. That misses our mark of 10%.", "A harder search from other starts, begun on another potential, was made for 24 random cases of this sort. It changed none of 31 barriers by over 0.03 eV, and 2 more had a value in only one of the searches. Rearranged structures are only met by chance, and it met one over 0.1 eV below the usual search's lowest in 1 of those cases. In one its lowest site was 1.6 eV (20%) higher.", "In 15 random cases on flat metals, two more layers with a finer k-mesh and more vacuum changed barriers by a mean of 0.01 eV (2% of their mean size) and at most 0.03 eV, and adsorption energies by a mean of 0.04 eV (1% or less of their mean size) and at most 0.14 eV. In 1 case the larger cell gave no barrier. In one more the two cells' lowest sites were unlike structures, 2.8 eV apart.", "In 11 random cases on flat metals, a wider cell changed barriers by a mean of 0.01 eV (3% of their mean size) and at most 0.07 eV, and adsorption energies by a mean of 0.04 eV (1% of their mean size) and at most 0.11 eV. In one more the two cells' lowest sites were unlike structures, 1.1 eV apart."], "meanings": "An adsorption energy is from the clean slab and the free atom, and is negative where the atom binds. A barrier for hopping is the highest saddle on the lowest route that was found from the adatom's lowest site to a copy of it, less that site's energy. A structure counts as rearranged, and not as a site, if an atom of the slab has left its place, or if the adatom lies over 2 Å below where it would touch the slab from above (by covalent radii).", "doubts": ["Some of these results are doubtful; see the notes after them."], "energies_eV": {"barrier for hopping, in the easiest direction": {"r²SCAN+rVV10": 0.253, "PBEsol": 0.252, "RPBE": 0.222}, "adsorption energy": {"r²SCAN+rVV10": -5.173, "PBEsol": -5.775, "RPBE": -4.384}}, "agreement_between_methods": ["The barrier for hopping spans 0.031 eV among these 3 methods, or 13% of their mean size.", "The adsorption energy spans 1.391 eV among these 3 methods, or 27% of their mean size.", "They agree on the sign of each energy that more than one of them gives."], "rates_per_second": {"about": "At 25, 100, 250 and 400 °C, for crossing one copy of that saddle from the site that its barrier counts from, by transition-state theory with no tunnelling or recrossing. Every method takes r²SCAN+rVV10's prefactors, which treat the adatom alone, on a held slab, as a quantum harmonic oscillator. The prefactors haven't been checked against measurements, and an error of 0.1 eV in a barrier changes a rate 49-fold at 25 °C and 5.6-fold at 400 °C.", "hopping, in the easiest direction": {"prefactor": "1.8e12, 1.8e12, 1.8e12, 1.8e12 (from vibrations of 2.4, 2.4 and 4.5 THz at the site, and 3.0 and 4.7 THz across the saddle)", "r²SCAN+rVV10": "9.7e7, 7.0e8, 6.7e9, 2.3e10", "PBEsol": "1.0e8, 7.3e8, 6.9e9, 2.4e10", "RPBE": "3.2e8, 1.8e9, 1.3e10, 4.0e10", "fastest_over_slowest": "3.3, 2.6, 2, 1.7"}}, "routes_in_r²SCAN+rVV10": {"barrier for hopping, in the easiest direction": "Routes of this height span the whole plane. On the corrected potential one of them has 2 moves, of 1.6 and 1.6 Å, and advances by (-2.7, 0.0) Å."}, "sites_and_saddles_in_r²SCAN+rVV10": {"lowest site": {"place": "an hcp hollow (above an atom of the second layer)", "nearest_neighbours_A": "3 Rh at 2.44", "height_over_the_clean_slab's_outermost_atom_A": 1.83, "most_displaced_atom_of_the_slab": "Rh, by 0.11 Å", "adatom's_Bader_charge_e": -0.14, "adatom's_Hirshfeld_moment_muB": 1.57, "cell's_moment_muB": 4.46, "change_in_the_work_function_eV": -0.3, "atoms_around_the_adatom_A": "Ir 0.00 0.00 0.00; Rh -1.44 0.83 -1.78; Rh 0.00 -1.67 -1.78; Rh 1.44 0.83 -1.78; Rh -2.73 -1.57 -1.82; Rh 0.00 3.15 -1.82; Rh 2.73 -1.57 -1.82; Ir 0.00 0.00 -3.99"}, "saddle of the hop": {"energy_over_the_lowest_site_eV": 0.253, "place": "a bridge", "nearest_neighbours_A": "2 Rh at 2.38", "height_over_the_clean_slab's_outermost_atom_A": 1.88, "most_displaced_atom_of_the_slab": "Rh, by 0.13 Å", "adatom's_Bader_charge_e": -0.15, "adatom's_Hirshfeld_moment_muB": 1.56, "cell's_moment_muB": 4.08, "change_in_the_work_function_eV": -0.32, "adatom's_rough_share_of_the_motion_along_the_path": 0.94, "atoms_around_the_adatom_A": "Ir 0.00 0.00 0.00; Rh -0.71 1.30 -1.86; Rh 0.77 -1.27 -1.86; Rh -1.95 -1.12 -1.81; Rh 2.05 1.18 -1.82; Rh -3.37 1.22 -1.87; Rh -0.63 -3.53 -1.87; Rh 0.73 3.58 -1.88; Rh 3.47 -1.16 -1.88; Ir 0.73 0.42 -4.04"}, "other site 1": {"energy_over_the_lowest_site_eV": 0.071, "place": "an fcc hollow (above no atom of the second layer)", "nearest_neighbours_A": "3 Rh at 2.45", "height_over_the_clean_slab's_outermost_atom_A": 1.89, "most_displaced_atom_of_the_slab": "Rh, by 0.10 Å", "adatom's_Bader_charge_e": -0.14, "adatom's_Hirshfeld_moment_muB": 1.55, "cell's_moment_muB": 4.67, "change_in_the_work_function_eV": -0.33, "atoms_around_the_adatom_A": "Ir 0.00 0.00 0.00; Rh -1.41 -0.82 -1.82; Rh 0.00 1.63 -1.82; Rh 1.41 -0.81 -1.82; Rh -2.73 1.58 -1.88; Rh 0.00 -3.15 -1.88; Rh 2.73 1.58 -1.88"}}, "clean_surface": {"work_function_eV": {"r²SCAN+rVV10": 5.22, "PBEsol": 5.27, "RPBE": 4.94}, "top_layer's_d_band_centre_from_the_Fermi_level_eV": {"r²SCAN+rVV10": {"Rh": -1.93}}}, "free_atom": {"moment_muB": {"r²SCAN+rVV10": 3.0, "PBEsol": 3.0, "RPBE": 3.0}}, "notes_on_the_results": {"doubts": ["For the lowest site, the program warned in r²SCAN+rVV10 that it couldn't confirm the electronic state as the lowest."]}, "run_times": ["r²SCAN+rVV10 relaxation of a bulk metal in the DFT code (1 atoms): 12 s on 8 vCPUs (AMD EPYC).", "r²SCAN+rVV10 relaxation of a clean slab (64 atoms): 1,417 s on 16 vCPUs (AMD EPYC).", "search for sites and paths on the learned potential PET-MAD-S v1.6.0 (65 atoms): 355 s on 8 vCPUs (AMD EPYC).", "r²SCAN+rVV10 single points that steer the search in the DFT code, 2 runs (65 atoms): 288 to 317 s each on 16 vCPUs (AMD EPYC).", "search for sites and paths on the learned potential PET-MAD-S v1.6.0, corrected to the DFT points so far, 3 runs (65 atoms): 75 to 234 s each on 8 vCPUs (AMD EPYC).", "r²SCAN+rVV10 points that settle a minimum, and its search for lower states, in the DFT code, 2 runs (65 atoms): 821 to 1,627 s each on 16 vCPUs (AMD EPYC).", "r²SCAN+rVV10 points that settle a saddle, and its search for lower states, in the DFT code (65 atoms): 2,228 s on 16 vCPUs (AMD EPYC).", "r²SCAN+rVV10 single point of a clean slab, with the search for lower states, in the DFT code (64 atoms): 2,168 s on 16 vCPUs (AMD EPYC).", "r²SCAN+rVV10 states of a free atom in the DFT code (1 atoms): 242 s on 8 vCPUs (AMD EPYC).", "r²SCAN+rVV10 single points for the adatom's vibrations in the DFT code, 2 runs (65 atoms): 846 to 910 s each on 16 vCPUs (AMD EPYC).", "PBEsol relaxation of a bulk metal in the DFT code (1 atoms): 8 s on 8 vCPUs (AMD EPYC).", "PBEsol relaxation of a clean slab, 2 runs (64 atoms): 15 to 188 s each on 16 vCPUs (AMD EPYC).", "PBEsol single point of a clean slab, with the search for lower states, in the DFT code (64 atoms): 197 s on 16 vCPUs (AMD EPYC).", "PBEsol states of a free atom in the DFT code (1 atoms): 30 s on 8 vCPUs (AMD EPYC).", "PBEsol points that settle a minimum, and its search for lower states, in the DFT code, 2 runs (65 atoms): 346 to 393 s each on 16 vCPUs (AMD EPYC).", "PBEsol points that settle a saddle, and its search for lower states, in the DFT code (65 atoms): 423 s on 16 vCPUs (AMD EPYC).", "RPBE relaxation of a bulk metal in the DFT code (1 atoms): 9 s on 8 vCPUs (AMD EPYC).", "RPBE relaxation of a clean slab, 2 runs (64 atoms): 16 to 224 s each on 16 vCPUs (AMD EPYC).", "RPBE single point of a clean slab, with the search for lower states, in the DFT code (64 atoms): 403 s on 16 vCPUs (Intel Xeon).", "RPBE states of a free atom in the DFT code (1 atoms): 49 s on 8 vCPUs (AMD EPYC).", "RPBE points that settle a minimum, and its search for lower states, in the DFT code, 2 runs (65 atoms): 348 to 429 s each on 16 vCPUs (AMD EPYC).", "RPBE points that settle a saddle, and its search for lower states, in the DFT code (65 atoms): 490 s on 16 vCPUs (AMD EPYC)."]}